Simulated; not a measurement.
{"formula": "C12H12BiCl3N2", "space_group": "P-1", "property": "Bader charges", "method": {"name": "r²SCAN+rVV10, with Bader's analysis of the density", "program": "our DFT code", "known_error": "In our tests on over 100 crystals, our DFT code's and VASP's mean charges of an element differed by 0.01 e in the median, and by about 0.3 e at most, in perchlorates, where our DFT code's match a calculation with all the electrons."}, "notes": ["Sites are numbered by element in the order of the structure's list, and are given only where an element's atoms differ by 0.05 e or more.", "A Bader charge is not an oxidation state: in a salt it's usually smaller, and in an alloy it also counts how the atoms share the space.", "Our own script averages the atoms' charges, and gives any maximum of the density on a bond between two like atoms of a non-metal or metalloid to those atoms.", "The values leave out spin–orbit coupling.", "The remaining notes are on the crystal's structure and ground state.", "Without spin–orbit coupling, the gap in r²SCAN+rVV10 of a compound of Pb, Bi or Po can be far wider than the real one, as it is in PbTe and Bi₂Te₃.", "With spin–orbit coupling a gap in r²SCAN+rVV10 is usually too narrow, so it needn't be nearer the real one than the gap without."], "structure": {"cell": {"a": 8.759, "b": 9.207, "c": 10.373, "alpha": 67.97, "beta": 71.17, "gamma": 75.25}, "sites": [["N", "2i", 0.1128, 0.1392, 0.2035], ["N", "2i", 0.2571, 0.2291, 0.7436], ["H", "2i", 0.0384, 0.3182, 0.0334], ["H", "2i", 0.099, 0.4305, 0.6679], ["H", "2i", 0.216, 0.5014, 0.0152], ["H", "2i", 0.199, 0.9749, 0.3743], ["H", "2i", 0.2845, 0.6164, 0.6258], ["H", "2i", 0.2834, 0.5209, 0.3575], ["H", "2i", 0.3868, 0.1384, 0.3657], ["H", "2i", 0.3695, 0.7887, 0.223], ["H", "2i", 0.4173, 0.5516, 0.0974], ["H", "2i", 0.4298, 0.0407, 0.8146], ["H", "2i", 0.4308, 0.3522, 0.406], ["H", "2i", 0.4422, 0.6217, 0.8504], ["C", "2i", 0.1172, 0.284, 0.1054], ["C", "2i", 0.2171, 0.3848, 0.0953], ["C", "2i", 0.2081, 0.0912, 0.2945], ["C", "2i", 0.2171, 0.3868, 0.6925], ["C", "2i", 0.3187, 0.3351, 0.1885], ["C", "2i", 0.3122, 0.1844, 0.2896], ["C", "2i", 0.3218, 0.4897, 0.6683], ["C", "2i", 0.4028, 0.169, 0.7733], ["C", "2i", 0.4089, 0.4653, 0.3233], ["C", "2i", 0.4324, 0.4372, 0.1803], ["C", "2i", 0.4747, 0.4288, 0.6973], ["C", "2i", 0.4862, 0.7357, 0.2481], ["Bi", "2i", 0.0706, 0.0444, 0.7756], ["Cl", "2i", 0.0321, 0.7439, 0.4371], ["Cl", "2i", 0.182, 0.823, 0.0209], ["Cl", "2i", 0.3051, 0.9013, 0.6223]], "relaxed_in": "r²SCAN+rVV10", "starting_structure": "a measured one from the Crystallography Open Database"}, "values": {"mean_charges_e": {"N": -1.37, "H": 0.08, "C": 0.17, "Bi": 1.76, "Cl": -0.65}, "charges_of_unlike_sites_e": {"H1": 0.08, "H2": 0.1, "H3": 0.07, "H4": 0.11, "H5": 0.11, "H6": 0.06, "H7": 0.11, "H8": 0.09, "H9": 0.03, "H10": 0.09, "H11": 0.04, "H12": 0.04, "C1": 0.51, "C2": -0.02, "C3": 0.51, "C4": 0.51, "C5": -0.01, "C6": -0.01, "C7": -0.03, "C8": 0.52, "C9": 0.02, "C10": 0.02, "C11": -0.01, "C12": -0.02, "Cl1": -0.63, "Cl2": -0.69, "Cl3": -0.63}, "mean_basin_volumes_Å3": {"N": 15.1, "H": 6.3, "C": 10.6, "Bi": 20.5, "Cl": 34.2}}, "ground_state": {"method": "r²SCAN+rVV10", "program": "our DFT code", "energy_above_hull_meV_per_atom": 177, "magnetic_order": "none"}, "notes_on_the_results": {"notes": ["The basins leave out 2% of the cell, where the density is under 0.001 electrons per bohr³."]}, "run_times": {"this_property": ["Our DFT code, r²SCAN+rVV10 single point with Bader charges (60 atoms, 64 k-points): 51 s on 16 vCPUs (AMD EPYC)."]}}